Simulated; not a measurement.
{"formula": "YNbCo2Sb2", "space_group": "Pmn2_1", "property": "band gap", "method": {"name": "HSE06, without phonons or spin–orbit coupling, but for the values that name the coupling", "program": "dft", "known_error": "In our tests on eight compounds of Cr, Fe, Co or Ni without moments, HSE06's gap was always wider than the measured one, by 0.5 to 2.3 eV, about as much as it lay above plain r²SCAN's."}, "notes": ["The change that spin–orbit coupling makes to the gap is from HSE06 made self-consistent with it.", "Coordinates of k are in the reciprocal axes of the conventional cell.", "The remaining notes are on the crystal's structure and ground state.", "r²SCAN puts the magnetic metals Cr, Fe and Co too low in energy beside many of their compounds, so one that has been made can seem unstable, most of all where that element is among its competing phases."], "structure": {"cell": {"a": 4.304, "b": 8.684, "c": 6.119}, "sites": [["Y", "2a", 0, 0.1223, 0], ["Nb", "2a", 0, 0.6212, 0.0164], ["Co", "2a", 0, 0.3899, 0.2731], ["Co", "2a", 0, 0.8445, 0.2309], ["Sb", "2a", 0, 0.1363, 0.4993], ["Sb", "2a", 0, 0.6209, 0.5197]], "relaxed_in": "r²SCAN", "starting_structure": "a calculated one from the Open Quantum Materials Database"}, "values": {"band_gap_eV": 1.36, "gap_type": "indirect", "valence_top_at": "Γ", "conduction_bottom_at": "zone-boundary point k = (0.5, 0, 0)", "least_direct_gap_eV": 1.41, "least_direct_gap_at": "Γ", "band_gap_with_spin_orbit_eV": 1.33, "least_direct_gap_with_spin_orbit_eV": 1.39}, "ground_state": {"method": "r²SCAN", "program": "dft", "energy_above_hull_meV_per_atom": 69, "band_gap_eV": 1.0, "band_gap_with_spin_orbit_eV": 0.98, "magnetic_order": "none"}, "run_times": {"this_property": ["HSE06 single point with band energies (12 atoms, 105 k-points, bands at 11 k-points): 1.9 min on 16 vCPUs (AMD EPYC).", "HSE06 single point (12 atoms, 16 k-points): 14 s on 16 vCPUs (AMD EPYC).", "HSE06+SOC single point (12 atoms, 16 k-points): 2.0 min on 16 vCPUs (AMD EPYC).", "Together these used 67 vCPU-minutes."]}}